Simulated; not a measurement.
{"formula": "FeSe2O5", "space_group": "C2/c", "property": "orbital make-up of the electronic states", "method": {"name": "r²SCAN+U (U = 2.5 eV on Fe), with Löwdin's projections of the states", "program": "our DFT code", "known_error": "In our tests on eleven compounds of Cr to Ni, VASP's U, which acts on other orbitals than our DFT code's, gave the d states 1 to 9 points more of the valence edge, in one made the lowest empty state another band's, and moved the d states' centre up by up to 0.4 eV and the anion's p down by up to 0.6 in the five where those were compared, while another choice of orbitals often changes a share by 10 to 60% of itself."}, "notes": ["Our DFT code projects the states on free atoms' orbitals, made orthogonal by Löwdin's method, and our own script averages over energy, so counts and shares are approximate.", "A shell's centre is the mean energy of the middle 80% of its filled states, over all its element's atoms, and its marks are the means around their 10% and 90% points. Its count includes its share of the bonds, so a formally empty shell has one too.", "What a shell has below the lowest energy that is counted, as in the 2s bands of N, O and F, is left out, so its count can be short.", "Energies are from the valence-band top, and states are counted down to −12 eV. A shell may have gaps between its marks, so its centre is a mean and needn't be a level. Weight in a distant band can pull a mark far out, and the centre too.", "The U lowers the filled states of the shell that it acts on and raises the empty ones, so these figures depend on its size.", "The shares of the highest filled and the lowest empty state are means over any states that are degenerate with them. Those within 0.3 eV can differ, since a flatter band nearby can outweigh that state.", "The rest of the states lies in shells that aren't named, such as most elements' outer s, or in no orbital, as between the atoms. Most metals' empty p shells aren't projected on, so their neighbours' counts and shares take in part of that weight.", "These states are calculated without spin–orbit coupling, which would split Se 4p.", "The remaining notes are on the crystal's structure and ground state.", "In our tests on oxides, the gap in r²SCAN with a U missed measured ones by 0.5 eV on average, and was about as often too wide as too narrow.", "r²SCAN+U can choose the wrong magnetic order, or give one to a crystal that really has none."], "caution": "The crystal's structure or ground state is in some doubt; see the notes after the results.", "structure": {"cell": {"a": 7.942, "b": 10.76, "c": 5.896, "beta": 118.52}, "sites": [["Fe", "4e", 0, 0.0759, 0.25], ["Se", "8f", 0.1489, 0.3561, 0.1236], ["O", "4e", 0, 0.4234, 0.25], ["O", "8f", 0.1484, 0.0686, 0.6702], ["O", "8f", 0.188, 0.2113, 0.235]], "relaxed_in": "r²SCAN+U (U = 2.5 eV on Fe)", "starting_structure": "a guess, made by putting other elements into another crystal's structure, and relaxing or resizing it with learned potentials"}, "values": {"filled_shells": {"Fe 3d": {"electrons_per_atom": 6.1, "centre_eV": -3.37, "lower_mark_eV": -6.0, "upper_mark_eV": -0.4}, "Se 4p": {"electrons_per_atom": 2.0, "centre_eV": -6.37, "lower_mark_eV": -8.3, "upper_mark_eV": -2.8}, "O 2p": {"electrons_per_atom": 4.8, "centre_eV": -4.4, "lower_mark_eV": -7.7, "upper_mark_eV": -2.2}}, "shares_within_0.3_eV_of_the_valence_band_top_percent": {"Fe 3d": 89, "O 2p": 7, "Se 4p": 2, "the rest": 2}, "shares_within_0.3_eV_of_the_conduction_band_bottom_percent": {"Se 4p": 55, "O 2p": 23, "Fe 3d": 6, "the rest": 16}, "shares_of_the_highest_filled_state_percent": {"Fe 3d": 86, "O 2p": 11, "Se 4p": 2, "the rest": 2}, "shares_of_the_lowest_empty_state_percent": {"Se 4p": 53, "O 2p": 25, "Fe 3d": 2, "the rest": 20}}, "ground_state": {"method": "r²SCAN+U", "program": "our DFT code", "energy_above_hull_meV_per_atom": 40, "magnetic_order": "antiferromagnetic"}, "notes_on_the_results": {"notes": ["The remaining notes are on the crystal's structure and ground state.", "The electrons with a U may settle in several states, and this is the lowest that a search found in this cell."]}, "run_times": {"this_property": ["Our DFT code, r²SCAN+U single point with density of states (32 atoms, 60 k-points, 480-point k-mesh for the density of states, spin-polarised): 3.8 min on 16 vCPUs (AMD EPYC)."]}}